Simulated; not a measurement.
{"formula": "MgAs2Se4", "space_group": "R-3m", "property": "band gap", "method": {"name": "HSE06, without phonons or spin–orbit coupling, but for the values that name the coupling", "program": "dft", "known_error": "In our tests on 150 semiconductors to which it gave 1 to 4 eV, HSE06 missed the measured gap by 0.3 eV on average, and was up to about 1 eV too narrow in ionic ones."}, "notes": ["HSE06's band edges were sought on its k-mesh, at points where the ground state's bands lie at or near their edges, and where its own levels pointed to a narrower gap. So a place that symmetry doesn't fix is usually taken from those bands, and is only rough.", "Coordinates of k are in the reciprocal axes of the conventional cell."], "structure": {"cell": {"a": 3.814, "c": 37.584}, "sites": [["Mg", "3a", 0, 0, 0], ["As", "6c", 0, 0, 0.4227], ["Se", "6c", 0, 0, 0.1267], ["Se", "6c", 0, 0, 0.2917]], "relaxed_in": "r²SCAN+rVV10", "starting_structure": "a calculated one from the Alexandria database"}, "values": {"band_gap_eV": 1.14, "gap_type": "indirect", "valence_top_at": "near k = (0.02, 0.06, 0.03)", "conduction_bottom_at": "Γ", "least_direct_gap_eV": 1.2, "least_direct_gap_at": "Γ", "band_gap_with_spin_orbit_eV": 1.11}, "ground_state": {"method": "r²SCAN+rVV10", "program": "dft", "energy_above_hull_meV_per_atom": 52, "band_gap_eV": 0.87, "magnetic_order": "none"}, "notes_on_the_results": {"notes": ["At their nearest, the two edges' k-points lie 0.13 Å⁻¹ apart.", "The gap with spin–orbit coupling is HSE06's, less the 0.03 eV that the coupling takes from the gap in r²SCAN on this structure."]}, "run_times": {"this_property": ["HSE06 single point with band energies (7 atoms, 98 k-points, bands at 6 k-points): 24 s on 16 vCPUs (AMD EPYC).", "r²SCAN single point, 2 runs (7 atoms): 8 s (100 k-points) and 8 s (256 k-points) on 4 vCPUs (AMD EPYC).", "r²SCAN single point with band energies, 3 runs (7 atoms, 128 k-points): from 8 s (bands at 15 k-points) to 13 s (bands at 89 k-points) on 4 vCPUs (AMD EPYC), summing to 32 s.", "r²SCAN+SOC single point with band energies (7 atoms, 98 k-points, with a search for the band edges over many further k-points): 8 s on 16 vCPUs (AMD EPYC).", "Together these used 12 vCPU-minutes.", "Of these, the runs added for a study of the band edges with spin–orbit coupling (methods run: r²SCAN, r²SCAN+SOC) used 5.3 vCPU-minutes.", "A calculation may also rest on runs that weren't added for it."]}}